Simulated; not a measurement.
{"formula": "Rb2UI5Cl", "space_group": "I4mm", "property": "magnetic ordering temperature, exchange couplings and magnons", "method": {"name": "r²SCAN+U (U = 1 eV on uranium) fit to collinear orders' energies, with a classical Monte Carlo", "program": "The DFT code and UppASD 6.0.2", "known_error": "Our tests had too few crystals with such spins to give its error."}, "notes": ["These values belong to the calculated collinear order, which may well not be the real one, and another order would have others.", "The couplings are from the energies of collinear orders, with the relaxed crystal held. 10 runs were made, in cells of up to 36 atoms. The k-meshes have 6 to 18 points.", "The Curie–Weiss temperature is much rougher than an ordering temperature, and can have the wrong sign where couplings compete.", "With the same couplings, quantum spins S would have mean-field and Curie–Weiss temperatures (S + 1)/S times as large as these classical ones.", "With a U the couplings and magnons may still be too strong. Classical spins order too low, which can hide that in the temperature.", "The remaining notes are on the crystal's structure and ground state.", "The ground state's moments on uranium are the spins alone, without the orbital moments that spin–orbit coupling brings. The real moments on uranium, and their order, may be quite different, or they may vanish.", "In our tests on UO₂, CeO₂ and CeF₃, the gap in r²SCAN+U was about 1 to 3 eV too narrow (against the measured gaps in Chen and Kaltsoyannis, J. Phys. Chem. C 126, 11426, 2022; Lukens et al., Chemical Science, 2023; and Itoh et al., Journal of Luminescence, 2009).", "r²SCAN+U can choose the wrong magnetic order, or give one to a crystal that really has none."], "caution": "Some of these results are doubtful; see the notes after them.", "structure": {"cell": {"a": 8.456, "c": 11.446}, "sites": [["Rb", "4b", 0, 0.5, 0], ["U", "2a", 0, 0, 0.2456], ["I", "2a", 0, 0, 0.5093], ["I", "8c", 0.2522, 0.2522, 0.2528], ["Cl", "2a", 0, 0, 0.018]], "relaxed_in": "r²SCAN+U (U = 1 eV on uranium)", "starting_structure": "a calculated one from the Alexandria database"}, "values": {"neel_temperature_K": null}, "ground_state": {"method": "r²SCAN+U", "program": "dft", "energy_above_hull_meV_per_atom": 32, "magnetic_order": "antiferromagnetic", "kind_of_order_is_decided_in_this_method": false}, "notes_on_the_results": {"notes": ["Because of the f moments of U, none of the figures below is given as a value.", "They are fitted to E = −Σ J e·e over pairs of unit vectors, so a positive J favours parallel spins. There are 2 couplings, out to 8.5 Å, which take in those of longer bonds. The fit misses the energies by 0.01 meV per spin, where those energies span 0.66 meV per spin. The spins are U 2.0 μB, by the orders' net moments. Spin–orbit coupling is left out, and the functional describes the f moments of U badly, so what follows may be far from the truth.", "The chief couplings in meV, each with the first atom's number of such neighbours and how their spins lie: U–U +0.03 (8 at 8.28 Å, half opposed), −0.13 (4 at 8.46 Å, opposed).", "All of one atom's couplings add up to: U +0.54 meV. In such a sum each counts as positive where it favours this order. In the model, parallel spins lie 0.41 meV per spin above this order, with the structure held.", "In the model this order is stable against every small turn, so no spiral, canting or other order lies lower.", "In a classical Monte Carlo (UppASD) it orders at 0.89 K, against 2.1 K in mean field. In one direction its order has next to no stiffness, since its layers or chains are hardly coupled or since couplings cancel, and a lone layer or chain of such spins never quite orders. So the Monte Carlo's figure is only an estimate: the temperature at which the order spreads across the finite sample that was simulated, or across one of its layers. Whether and where the real crystal orders would depend on its anisotropy and on quantum fluctuations, which are left out. The Curie–Weiss temperature is −1.1 K for these classical spins.", "Magnons, by UppASD's linear spin-wave theory without anisotropy: their band is 0.67 meV wide, and long waves travel at 0.47 km/s in the fastest direction. The long waves' speed in the slowest direction couldn't be settled. But the long waves depend too much on distant couplings for that to be given as a value.", "The remaining notes are on the crystal's structure and ground state.", "The magnetic order is undecided, since the lowest states are too close to rank with confidence. The spins lie 8.3 Å or more apart and hardly couple, so they would be paramagnetic at all but the lowest temperatures."]}, "run_times": {"this_property": ["r²SCAN+U single point, 6 runs (18 atoms, spin-polarised): from 45 s (16 k-points) to 96 s (15 k-points) on 4 vCPUs (AMD EPYC), summing to 6.7 min.", "r²SCAN+U single point, 4 runs (36 atoms, spin-polarised): from 52 s (6 k-points) to 82 s (9 k-points) on 16 vCPUs (AMD EPYC), summing to 4.4 min.", "UppASD, classical Heisenberg Monte Carlo temperature scan with the model's ground state and spin waves (2 spins and 12 couplings per cell, supercells of some thousands of spins): 30 s on 16 vCPUs (Intel Xeon).", "Together these used 1.8 vCPU-hours."]}}